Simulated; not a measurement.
{"formula": "Na3PdRh3O8", "space_group": "R-3m", "property": "spin–orbit splittings at the band edges", "method": {"name": "r²SCAN with spin–orbit coupling", "program": "dft", "known_error": "In our tests on 11 semiconductors with no atom heavier than tellurium, r²SCAN's split-off energies were typically 5% under the measured ones (in Carrier and Wei, arXiv:cond-mat/0403409), while its gaps are usually too narrow, and its spin splittings have had only one test against measurement (Sakano et al., arXiv:1205.3005)."}, "notes": ["The bands, and so the gap, were made self-consistent with spin–orbit coupling, with no atom moved.", "The crystal has an inversion, which with time reversal keeps every level twofold, so no band's spins are split.", "Coordinates of k are in the reciprocal axes of the conventional cell."], "caution": "The crystal's structure or ground state is in some doubt; see the notes after the results.", "values": {"r²SCAN_gap_without_the_coupling_eV": 0.93, "r²SCAN_gap_with_the_coupling_eV": 0.93, "valence_top_at": "near k = (0, 0.36, 1.26)", "conduction_bottom_at": "zone-boundary point k = (0, 0.5, 1)", "valence_spin_splitting_meV": 0, "valence_spin_splitting_coefficient_α_eV_Å": 0, "conduction_spin_splitting_meV": 0, "conduction_spin_splitting_coefficient_α_eV_Å": 0}, "structure": {"cell": {"a": 6.157, "c": 15.718}, "sites": [["Na", "9d", 0.5, 0, 0.5], ["Pd", "3a", 0, 0, 0], ["Rh", "9e", 0.5, 0, 0], ["O", "6c", 0, 0, 0.2665], ["O", "18h", 0.1646, 0.8354, 0.0649]], "relaxed_in": "r²SCAN", "starting_structure": "a calculated one from the Alexandria database"}, "ground_state": {"method": "r²SCAN", "program": "dft", "energy_above_hull_meV_per_atom": 14, "magnetic_order": "none"}, "notes_on_the_results": {"notes": ["Without the coupling, neither edge is a threefold level that lies clear of the other bands, so no split-off energy is given.", "The remaining notes are on the crystal's structure and ground state.", "In our tests on compounds of Rh, Ir, Pd, Pt or Au with oxygen or a halogen, so narrow a gap in r²SCAN was typically 45 to 65% narrower than HSE06's, which may itself be too wide."]}, "run_times": {"this_property": ["r²SCAN+SOC single point with band energies (15 atoms, 108 k-points, with a search for the band edges over many further k-points): 8 s on 16 vCPUs (Intel Xeon)."]}}